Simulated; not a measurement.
{"material": "LaPt₅ on c-BN(001)", "family": "contacts to nitride semiconductors", "design": {"semiconductor": "c-BN", "face": "(001)", "contact": "LaPt5"}, "name": "LaPt₅ on c-BN(001)", "semiconductor": "c-BN", "semiconductor_face": "(001)", "contact": "LaPt5", "contact_structure": "relaxed from COD 1523073", "contact_space_group": "P6/mmm", "spin": "none, so any magnetic order is left out", "terminating_element": null, "segregated_element": null, "method": "Periodic cells of alternating semiconductor and contact, each with two interfaces and its own orientation of the contact, which takes the strain. The learned potential PET-MAD chose each cell's endings and arrangement. Our DFT code then relaxed all but the semiconductor's middle in r²SCAN (PAW, 480 eV). A barrier joins r²SCAN's Fermi level to the bulk's HSE06 band edges through the electrostatic potential in that middle, with spin–orbit coupling in the valence edge. It and the interface energy are means of the cell's two interfaces. The interface energy is against the bulk semiconductor and the strained contact, whose strain energy is the learned potential's, at the chemical potentials given, which are in the middle of any range that is left free, and against the pure element for any added atoms. That with no reservoir has each cell at the potentials that favour it least, of those that the two crystals allow. A relaxation has settled once its forces are under 0.12 eV/Å and the next step promises under 0.03 eV, or once they are under 0.35 eV/Å and two steps have gained under 0.03 eV.", "check_against_measurements": {"summary": "This method failed its comparison with measurements on such contacts. Against published electron barriers of 13 contacts on GaN and AlN, it was 1.16 eV off (root mean square), though studies of n-type and p-type layers differ by more than that among themselves. Within one study, the difference between two contacts was 1.00 eV off, which is worse than the 0.42 eV of predicting none. AlGaN₂, BN, most compounds and interface energies are unchecked. That comparison came before the search was made to favour stoichiometric faces, and a rerun of most of its cases was still worse than predicting none. The calculated gaps of GaN and AlN are 3.15 and 5.61 eV, against a measured 3.43 (Liu et al., MRS Proceedings) and 6.02 (Physical Review B 82, 075208, 2010). So these values are this method's, and aren't known to be a real contact's.", "properties": {}}, "notes": ["with one cell, the barrier is that of the arrangement found, and another search could give a different one", "every interface is clean and at 0 K; the search lets the outer 3 to 4 Å of each crystal mix, which for a reactive metal can take up most or all of the contact, as that may be only 11 Å thick", "the search is short and can miss the lowest arrangement, and the barriers have no image lowering or band bending", "the k-mesh is shifted to leave out the zone's centre, so states at a band's very edge aren't sampled; a negative barrier means that the Fermi level lies in the band, and its size is rough", "VASP supplied the band edges' small steps from the k-mesh to the true extrema, and the spin–orbit shift", "in choosing the cells, any more or less N than a stoichiometric face has was priced at whichever end of the semiconductor's range of chemical potentials favours it least"], "electron_barrier_eV": 3.8, "hole_barrier_eV": 1.98, "hse06_band_gap_eV": 5.78, "interface_energy_J_per_m2": 3.59, "interface_energy_with_no_reservoir_J_per_m2": 4.84, "values_are": "means over the cells", "cells_without_a_result": 0, "barrier_standard_error_eV": 0.27, "barrier_standard_error_is": "from the 0.27 eV by which such a contact's cells usually scatter", "chemical_potentials_against_the_elements_eV": {"B": -1.32, "N": -1.32, "La": -2.51, "Pt": -0.5}, "cells": [{"contact_face": "(20-21)", "contact_strains_percent": [2.6, -5.8], "area_angstrom2": 52.2, "formula": "B74La8N72Pt29", "electron_barrier_eV": 3.8, "hole_barrier_eV": 1.98, "interface_energy_J_per_m2": 3.59, "k_mesh": [6, 4, 1], "largest_force_eV_per_angstrom": 0.31, "relaxation_settled": true, "thickest_mixed_layer_angstrom": 0.0, "contact_atoms": 37, "contact_atoms_over_3.6_angstrom_from_the_semiconductors": 24, "structure_from_the_learned_potential": {"lattice_angstrom": [[-5.11, 0.0, 0.0], [-2.555, -10.22, 0.0], [1.319, 0.945, 30.69]], "species": ["Pt", "Pt", "Pt", "Pt", "La", "Pt", "Pt", "Pt", "Pt", "La", "La", "B", "B", "B", "B", "N", "N", "N", "N", "N", "N", "N", "N", "B", "B", "B", "B", "B", "B", "B", "B", "N", "N", "N", "N", "N", "N", "N", "N", "B", "B", "B", "B", "B", "B", "B", "B", "N", "N", "N", "N", "N", "N", "N", "N", "B", "B", "B", "B", "B", "B", "B", "B", "N", "N", "N", "N", "N", "N", "N", "N", "B", "B", "B", "B", "B", "B", "B", "B", "N", "N", "N", "N", "N", "N", "N", "N", "B", "B", "B", "B", "B", "B", "B", "B", "N", "N", "N", "N", "N", "N", "N", "N", "B", "B", "B", "B", "B", "B", "B", "B", "N", "N", "N", "N", "N", "N", "N", "N", "B", "B", "B", "B", "B", "B", "B", "B", "N", "N", "N", "N", "N", "N", "N", "N", "B", "B", "B", "B", "B", "B", "B", "B", "N", "N", "N", "N", "N", "N", "N", "N", "B", "B", "B", "B", "B", "B", "La", "Pt", "Pt", "Pt", "Pt", "Pt", "La", "Pt", "Pt", "Pt", "Pt", "Pt", "La", "Pt", "Pt", "Pt", "Pt", "Pt", "La", "Pt", "Pt", "Pt", "Pt", "Pt", "La", "Pt"], "cartesian_positions_angstrom": [[-1.576, -1.226, -11.34], [-4.143, -1.214, -11.397], [-2.886, -6.28, -11.195], [-2.789, -3.601, -11.014], [-5.654, -8.082, -10.668], [-2.766, -10.219, -9.23], [-5.334, -2.69, -9.229], [-1.33, -5.251, -8.98], [-3.866, -4.938, -8.964], [-2.749, -1.635, -8.463], [-3.647, -7.668, -7.944], [-5.136, -5.156, -7.223], [-0.021, -0.002, -7.191], [-5.189, -2.606, -7.182], [-2.566, -5.044, -7.171], [-5.088, -1.31, -6.407], [-5.134, -3.833, -6.38], [-2.563, -3.789, -6.362], [-5.099, -6.339, -6.323], [-2.562, -6.282, -6.326], [-2.547, -9.081, -6.293], [-5.092, -9.414, -6.244], [-2.54, -0.804, -6.182], [-6.382, -6.402, -5.483], [-3.808, -3.816, -5.448], [-6.375, -9.024, -5.429], [-1.321, -3.82, -5.441], [-3.834, -6.356, -5.438], [-3.817, -9.044, -5.394], [-3.799, -1.21, -5.371], [-1.299, -1.215, -5.368], [-6.385, -7.688, -4.567], [-3.819, -2.532, -4.546], [-1.292, -2.534, -4.544], [-3.844, -7.685, -4.559], [-1.283, -5.1, -4.527], [-3.84, -5.091, -4.513], [-3.874, -0.008, -4.432], [-1.227, -0.015, -4.424], [-5.109, -10.224, -3.57], [-5.113, -7.666, -3.64], [-5.119, -5.104, -3.626], [-2.549, -10.224, -3.544], [-2.559, -7.673, -3.64], [-2.554, -5.111, -3.625], [-2.554, -2.554, -3.613], [-5.111, -2.547, -3.62], [-5.11, -8.942, -2.71], [-5.11, -6.387, -2.71], [-5.11, -3.832, -2.71], [-2.555, -8.942, -2.71], [-2.555, -6.387, -2.71], [-2.555, -3.832, -2.71], [-2.555, -1.278, -2.71], [-5.11, -1.278, -2.71], [-1.278, -1.278, -1.807], [-3.832, -8.942, -1.807], [-3.832, -6.387, -1.807], [-3.832, -1.278, -1.807], [-6.387, -8.942, -1.807], [-6.387, -6.387, -1.807], [-1.278, -3.832, -1.807], [-3.832, -3.832, -1.807], [-1.278, 0.0, -0.903], [-3.832, -7.665, -0.903], [-3.832, -5.11, -0.903], [-3.832, 0.0, -0.903], [-6.387, -7.665, -0.903], [-6.387, -5.11, -0.903], [-1.278, -2.555, -0.903], [-3.832, -2.555, -0.903], [-5.11, -2.555, 0.0], [0.0, 0.0, 0.0], [-2.555, -7.665, 0.0], [-2.555, -2.555, 0.0], [-2.555, 0.0, 0.0], [-5.11, -7.665, 0.0], [-5.11, -5.11, 0.0], [-2.555, -5.11, 0.0], [-5.11, -1.278, 0.903], [-2.555, -8.942, 0.903], [-2.555, -6.387, 0.903], [-2.555, -1.278, 0.903], [-5.11, -8.942, 0.903], [-5.11, -6.387, 0.903], [-5.11, -3.832, 0.903], [-2.555, -3.832, 0.903], [-3.832, -3.832, 1.807], [-3.832, -1.278, 1.807], [-6.387, -8.942, 1.807], [-1.278, -3.832, 1.807], [-1.278, -1.278, 1.807], [-3.832, -8.942, 1.807], [-3.832, -6.387, 1.807], [-6.387, -6.387, 1.807], [-3.832, -2.555, 2.71], [-3.832, 0.0, 2.71], [-6.387, -7.665, 2.71], [-1.278, -2.555, 2.71], [-1.278, 0.0, 2.71], [-3.832, -7.665, 2.71], [-3.832, -5.11, 2.71], [-6.387, -5.11, 2.71], [-2.554, -5.108, 3.609], [-2.553, -2.56, 3.607], [-2.554, -0.003, 3.607], [-5.109, -5.11, 3.608], [-5.109, -2.556, 3.61], [-0.001, 0.007, 3.606], [-2.555, -7.658, 3.612], [-5.111, -7.663, 3.61], [-5.112, -8.945, 4.503], [-2.561, -8.94, 4.506], [-2.559, -6.376, 4.515], [-5.112, -1.275, 4.509], [-2.549, -1.286, 4.51], [-5.106, -6.378, 4.51], [-5.104, -3.837, 4.519], [-2.556, -3.837, 4.522], [-3.839, -8.922, 5.405], [-1.275, -1.267, 5.406], [-3.828, -1.269, 5.392], [-6.391, -8.944, 5.397], [-1.272, -3.847, 5.414], [-6.385, -6.38, 5.408], [-3.828, -3.855, 5.422], [-3.834, -6.385, 5.426], [-6.392, -7.66, 6.269], [-3.839, -10.204, 6.302], [-3.835, -0.018, 6.292], [-3.812, -2.552, 6.306], [-3.842, -7.656, 6.318], [-1.266, -2.56, 6.324], [-1.266, -5.097, 6.332], [-3.825, -5.119, 6.353], [-5.064, -2.567, 7.186], [-2.561, -2.565, 7.198], [-2.577, -10.184, 7.198], [-5.1, -10.184, 7.206], [-5.139, -7.656, 7.216], [-2.55, -7.661, 7.211], [-2.544, -5.144, 7.271], [-5.096, -5.146, 7.277], [-2.515, -8.932, 8.066], [-5.195, -8.935, 8.07], [-5.108, -1.247, 8.108], [-2.502, -6.412, 8.12], [-2.537, -1.242, 8.14], [-5.182, -6.409, 8.147], [-5.05, -3.813, 8.164], [-2.529, -3.803, 8.173], [-1.257, -1.702, 8.763], [-6.418, -9.101, 8.845], [-6.411, -6.459, 8.92], [-3.84, -1.186, 9.025], [-3.782, -3.756, 9.035], [-1.212, -3.463, 9.047], [-3.91, -7.863, 9.858], [-3.996, -2.394, 10.692], [-6.487, -9.943, 10.713], [-3.126, -4.888, 10.806], [-5.74, -4.51, 10.9], [-6.527, -7.112, 10.958], [-1.542, -1.738, 12.079], [-4.212, -6.381, 12.692], [-5.302, -8.807, 12.895], [-2.737, -8.665, 12.969], [-4.163, -3.714, 13.08], [-4.117, -0.875, 13.316], [-1.623, -5.645, 14.076], [-1.538, -0.12, 14.747], [-2.815, -2.514, 15.098], [-4.126, -7.602, 15.103], [-5.371, -2.487, 15.132], [-4.157, -4.858, 15.544], [-6.659, -9.568, 16.128], [-1.552, -4.127, 16.894], [-2.922, -6.415, 17.312], [-1.529, -1.384, 17.202], [-5.488, -6.529, 17.208], [-4.108, -8.877, 17.522], [-4.074, -3.28, 18.256], [-6.802, -8.092, 19.029]]}, "structure_relaxed_in_r2scan": {"lattice_angstrom": [[-5.11, 0.0, 0.0], [-2.555, -10.22, 0.0], [1.234, 0.917, 30.727]], "species": ["Pt", "Pt", "Pt", "Pt", "La", "Pt", "Pt", "Pt", "Pt", "La", "La", "B", "B", "B", "B", "N", "N", "N", "N", "N", "N", "N", "N", "B", "B", "B", "B", "B", "B", "B", "B", "N", "N", "N", "N", "N", "N", "N", "N", "B", "B", "B", "B", "B", "B", "B", "B", "N", "N", "N", "N", "N", "N", "N", "N", "B", "B", "B", "B", "B", "B", "B", "B", "N", "N", "N", "N", "N", "N", "N", "N", "B", "B", "B", "B", "B", "B", "B", "B", "N", "N", "N", "N", "N", "N", "N", "N", "B", "B", "B", "B", "B", "B", "B", "B", "N", "N", "N", "N", "N", "N", "N", "N", "B", "B", "B", "B", "B", "B", "B", "B", "N", "N", "N", "N", "N", "N", "N", "N", "B", "B", "B", "B", "B", "B", "B", "B", "N", "N", "N", "N", "N", "N", "N", "N", "B", "B", "B", "B", "B", "B", "B", "B", "N", "N", "N", "N", "N", "N", "N", "N", "B", "B", "B", "B", "B", "B", "La", "Pt", "Pt", "Pt", "Pt", "Pt", "La", "Pt", "Pt", "Pt", "Pt", "Pt", "La", "Pt", "Pt", "Pt", "Pt", "Pt", "La", "Pt", "Pt", "Pt", "Pt", "Pt", "La", "Pt"], "cartesian_positions_angstrom": [[-1.544, -1.174, -11.293], [-4.114, -1.162, -11.458], [-2.838, -6.201, -11.25], [-2.741, -3.556, -11.001], [-5.617, -7.99, -10.713], [-2.677, -10.186, -9.244], [-5.291, -2.679, -9.235], [-1.329, -5.233, -8.986], [-3.866, -4.928, -8.976], [-2.714, -1.595, -8.445], [-3.661, -7.707, -7.918], [-5.14, -5.152, -7.216], [0.0, -0.006, -7.196], [-5.18, -2.617, -7.188], [-2.561, -5.056, -7.161], [-5.088, -1.318, -6.412], [-5.132, -3.834, -6.362], [-2.565, -3.794, -6.371], [-5.105, -6.346, -6.344], [-2.57, -6.295, -6.339], [-2.557, -9.079, -6.298], [-5.1, -9.422, -6.243], [-2.542, -0.801, -6.178], [-6.385, -6.405, -5.492], [-3.808, -3.813, -5.452], [-6.393, -9.021, -5.434], [-1.324, -3.822, -5.444], [-3.848, -6.36, -5.439], [-3.818, -9.051, -5.39], [-3.803, -1.205, -5.365], [-1.304, -1.211, -5.361], [-6.381, -7.685, -4.565], [-3.82, -2.532, -4.548], [-1.29, -2.535, -4.547], [-3.843, -7.689, -4.558], [-1.285, -5.097, -4.522], [-3.839, -5.088, -4.518], [-3.868, -0.0, -4.437], [-1.231, -0.014, -4.426], [-5.11, -10.222, -3.575], [-5.112, -7.668, -3.642], [-5.116, -5.103, -3.624], [-2.549, -10.22, -3.559], [-2.557, -7.675, -3.645], [-2.558, -5.109, -3.622], [-2.556, -2.554, -3.617], [-5.11, -2.548, -3.623], [-5.11, -8.942, -2.71], [-5.11, -6.387, -2.71], [-5.11, -3.832, -2.71], [-2.555, -8.942, -2.71], [-2.555, -6.387, -2.71], [-2.555, -3.832, -2.71], [-2.555, -1.278, -2.71], [-5.11, -1.278, -2.71], [-1.278, -1.278, -1.807], [-3.832, -8.942, -1.807], [-3.832, -6.387, -1.807], [-3.832, -1.278, -1.807], [-6.387, -8.942, -1.807], [-6.387, -6.387, -1.807], [-1.278, -3.832, -1.807], [-3.832, -3.832, -1.807], [-1.278, 0.0, -0.903], [-3.832, -7.665, -0.903], [-3.832, -5.11, -0.903], [-3.832, 0.0, -0.903], [-6.387, -7.665, -0.903], [-6.387, -5.11, -0.903], [-1.278, -2.555, -0.903], [-3.832, -2.555, -0.903], [-5.11, -2.555, 0.0], [0.0, 0.0, 0.0], [-2.555, -7.665, 0.0], [-2.555, -2.555, 0.0], [-2.555, 0.0, 0.0], [-5.11, -7.665, 0.0], [-5.11, -5.11, 0.0], [-2.555, -5.11, 0.0], [-5.11, -1.278, 0.903], [-2.555, -8.942, 0.903], [-2.555, -6.387, 0.903], [-2.555, -1.278, 0.903], [-5.11, -8.942, 0.903], [-5.11, -6.387, 0.903], [-5.11, -3.832, 0.903], [-2.555, -3.832, 0.903], [-3.832, -3.832, 1.807], [-3.832, -1.278, 1.807], [-6.387, -8.942, 1.807], [-1.278, -3.832, 1.807], [-1.278, -1.278, 1.807], [-3.832, -8.942, 1.807], [-3.832, -6.387, 1.807], [-6.387, -6.387, 1.807], [-3.832, -2.555, 2.71], [-3.832, 0.0, 2.71], [-6.387, -7.665, 2.71], [-1.278, -2.555, 2.71], [-1.278, 0.0, 2.71], [-3.832, -7.665, 2.71], [-3.832, -5.11, 2.71], [-6.387, -5.11, 2.71], [-2.556, -5.108, 3.611], [-2.555, -2.562, 3.613], [-2.553, -0.002, 3.61], [-5.108, -5.108, 3.612], [-5.109, -2.563, 3.612], [-0.003, -0.001, 3.61], [-2.556, -7.658, 3.613], [-5.11, -7.656, 3.612], [-5.111, -8.941, 4.499], [-2.561, -8.943, 4.502], [-2.558, -6.376, 4.514], [-5.113, -1.285, 4.513], [-2.551, -1.285, 4.515], [-5.108, -6.375, 4.514], [-5.107, -3.837, 4.529], [-2.553, -3.838, 4.528], [-3.839, -8.929, 5.408], [-1.276, -1.265, 5.414], [-3.831, -1.262, 5.404], [-6.392, -8.939, 5.397], [-1.274, -3.849, 5.431], [-6.388, -6.389, 5.418], [-3.828, -3.854, 5.427], [-3.833, -6.394, 5.43], [-6.398, -7.667, 6.279], [-3.838, -10.207, 6.313], [-3.834, -0.006, 6.302], [-3.824, -2.552, 6.311], [-3.847, -7.663, 6.325], [-1.271, -2.557, 6.329], [-1.274, -5.105, 6.338], [-3.827, -5.122, 6.349], [-5.072, -2.571, 7.191], [-2.57, -2.573, 7.195], [-2.58, -10.183, 7.21], [-5.098, -10.182, 7.219], [-5.149, -7.662, 7.215], [-2.551, -7.661, 7.213], [-2.55, -5.146, 7.268], [-5.101, -5.148, 7.272], [-2.525, -8.936, 8.078], [-5.189, -8.939, 8.083], [-5.113, -1.258, 8.119], [-2.511, -6.398, 8.137], [-2.55, -1.255, 8.144], [-5.179, -6.401, 8.147], [-5.06, -3.819, 8.166], [-2.538, -3.814, 8.171], [-1.27, -1.716, 8.758], [-6.42, -9.086, 8.85], [-6.407, -6.447, 8.923], [-3.844, -1.208, 9.024], [-3.791, -3.762, 9.023], [-1.23, -3.499, 9.047], [-3.898, -7.817, 9.811], [-3.99, -2.438, 10.688], [-6.484, -10.002, 10.706], [-3.087, -4.942, 10.81], [-5.696, -4.608, 10.863], [-6.494, -7.251, 10.926], [-1.52, -1.856, 12.1], [-4.235, -6.423, 12.71], [-5.282, -8.869, 12.9], [-2.705, -8.688, 13.018], [-4.12, -3.774, 13.047], [-4.11, -0.929, 13.305], [-1.62, -5.718, 14.136], [-1.521, -0.176, 14.742], [-2.86, -2.532, 15.137], [-4.13, -7.651, 15.111], [-5.419, -2.566, 15.062], [-4.167, -4.891, 15.546], [-6.643, -9.595, 16.129], [-1.549, -4.128, 16.923], [-2.971, -6.405, 17.346], [-1.504, -1.388, 17.221], [-5.537, -6.593, 17.188], [-4.068, -8.892, 17.544], [-4.091, -3.21, 18.206], [-6.83, -8.086, 19.049]]}}], "notes_on_the_results": {"notes": ["the search could add or remove atoms at the chemical potentials given, as if from a reservoir, and the interface energy includes what that gained; had the two crystals been their only source, with pure elements left over, the same cells would give 4.84 J/m², or less if those elements reacted in turn"]}, "run_times": ["structure search with the learned potential PET-MAD (183 atoms): 1,142 s on 16 vCPUs (AMD EPYC).", "r²SCAN relaxation in our DFT code (183 atoms): 710 s on 16 vCPUs (AMD EPYC).", "r²SCAN single point in our DFT code (183 atoms): 625 s on 16 vCPUs (AMD EPYC)."]}